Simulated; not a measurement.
{"formula": "LaZn4Ge3", "space_group": "P4/mmm", "property": "electric field gradients and quadrupole couplings", "method": {"name": "r²SCAN", "program": "dft", "known_error": "In our tests on 74 crystals, 83 quadrupole couplings of various elements lay typically 10% from the measured ones, and within 25% four times in five, though small ones can be far off."}, "notes": ["The gradients are for atoms at rest. Vzz is the tensor's principal value of largest size. A coupling is the size of eQVzz/h, for the isotope's tabulated quadrupole moment Q (Stone, IAEA, INDC(NDS)-0833, 2021). A site's number counts its element's sites in the structure's order."], "caution": "Some of these results are doubtful; see the notes after them.", "values": {"sites": {"La": {"Vzz_1e21_V_per_m2": 2.29, "asymmetry": 0.0, "Vzz_axis": "along c", "isotope": "139La", "quadrupole_coupling_size_MHz": 11.4, "highest_NQR_line_MHz": 2.44}, "Zn": {"Vzz_1e21_V_per_m2": -2.59, "asymmetry": 0.01, "isotope": "67Zn", "quadrupole_coupling_size_MHz": 7.65, "highest_NQR_line_MHz": 2.29}, "Ge1": {"Vzz_1e21_V_per_m2": -2.09, "asymmetry": 0.0, "isotope": "73Ge", "quadrupole_coupling_size_MHz": 9.92, "highest_NQR_line_MHz": 1.65}, "Ge2": {"Vzz_1e21_V_per_m2": 4.38, "asymmetry": 0.0, "isotope": "73Ge", "quadrupole_coupling_size_MHz": 20.8, "highest_NQR_line_MHz": 3.46}}}, "structure": {"cell": {"a": 4.475, "c": 7.589}, "sites": [["La", "1a", 0, 0, 0], ["Zn", "4i", 0, 0.5, 0.3266], ["Ge", "1b", 0, 0, 0.5], ["Ge", "2h", 0.5, 0.5, 0.1615]], "relaxed_in": "r²SCAN", "starting_structure": "a calculated one from the Alexandria database"}, "ground_state": {"method": "r²SCAN", "program": "dft", "energy_above_hull_meV_per_atom": 66, "magnetic_order": "none"}, "notes_on_the_results": {"notes": ["At Zn, Ge1 and Ge2, a coarser mesh of k-points may change the gradient by up to a quarter, or by 0.04 × 10²¹ V/m² where it is small."]}, "run_times": {"this_property": ["r²SCAN single point with electric field gradients (8 atoms, 2,592 k-points): 14 s on 16 vCPUs (AMD EPYC).", "r²SCAN single point with electric field gradients (8 atoms, 1,210 k-points): 16 s on 4 vCPUs (AMD EPYC).", "Together these used 4.8 vCPU-minutes."]}}